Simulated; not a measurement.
{"formula": "KSrI2Br", "space_group": "Cmcm", "property": "effective masses", "method": {"name": "r²SCAN+rVV10 without spin–orbit coupling or phonons, as the bare bands' conductivity masses, averaged over each edge's carriers at 300 K", "program": "The DFT code and BoltzTraP2 26.3.1", "known_error": "In our tests against HSE06 with spin–orbit coupling, r²SCAN's mean masses were 8% off for the electrons of 12 semiconductors and 13% off for the holes of nine, which were mostly too light."}, "notes": ["A carrier's mass is the harmonic mean over directions.", "The distance to the next band is the least at one k-point, among the states within 0.1 eV of the edge.", "A density-of-states mass gives the effective density of states at 300 K, and can lie under the conductivity mass where a band isn't parabolic.", "Spin–orbit coupling on its heavy atoms can change the masses markedly.", "Coordinates of k are in the reciprocal axes of the conventional cell.", "The remaining notes are on the crystal's structure and ground state.", "The gap of a halide in r²SCAN+rVV10 is typically 25 to 35% too narrow, by our tests.", "With spin–orbit coupling a gap in r²SCAN+rVV10 is usually too narrow, so it needn't be nearer the real one than the gap without."], "values": {"electron_mass_mₑ": 0.61, "electron_masses_by_direction_mₑ": {"along a": 0.36, "along b": 0.72, "along c": 1.5}, "electron_density_of_states_mass_mₑ": 0.7, "effective_density_of_conduction_states_at_300_K_per_cm3": 1.5e+19, "conduction_bottom_at": "zone-boundary point k = (0, 1, 0)", "distance_to_the_next_conduction_band_eV": 0.17, "hole_mass_mₑ": 1.9, "hole_masses_by_direction_mₑ": {"along c": 1.3, "along b": 2.2, "along a": 3.0}, "hole_density_of_states_mass_mₑ": 1.7, "effective_density_of_valence_states_at_300_K_per_cm3": 5.5e+19, "valence_top_at": "Γ", "distance_to_the_next_valence_band_eV": 0.1}, "structure": {"cell": {"a": 4.693, "b": 15.184, "c": 11.134}, "sites": [["K", "4c", 0, 0.269, 0.25], ["Sr", "4a", 0, 0, 0], ["I", "8f", 0, 0.357, 0.562], ["Br", "4c", 0, 0.9215, 0.25]], "relaxed_in": "r²SCAN+rVV10", "starting_structure": "a calculated one from the Alexandria database"}, "ground_state": {"method": "r²SCAN+rVV10", "program": "dft", "energy_above_hull_meV_per_atom": 17, "magnetic_order": "none"}, "run_times": {"this_property": ["r²SCAN+rVV10 single point with band energies (10 atoms, 24 k-points, bands at 34 k-points): 18 s on 4 vCPUs (Intel Xeon).", "r²SCAN+rVV10 single point with band energies, 5 runs (10 atoms, 24 k-points): from 9 s (bands at 120 k-points) to 19 s (bands at 320 k-points) on 16 vCPUs, summing to 77 s.", "BoltzTraP2, band interpolation and Boltzmann transport (10 atoms, 8 bands, 560 irreducible k-points): 14 s on 4 vCPUs (AMD EPYC).", "Together these used 23 vCPU-minutes."]}}